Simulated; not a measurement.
{"formula": "Y3Pt4Al7", "space_group": "C2/m", "property": "plasma frequency and Fermi velocity", "method": {"name": "r²SCAN", "program": "The DFT code and BoltzTraP2 26.3.1", "known_error": "In our tests on 28 metals, its plasma frequencies missed the measured ones by 13% in the median and were mostly too high, most of all in the magnets Fe and FeSn, at 1.7 and 2.6 times the measured."}, "notes": ["BoltzTraP2 interpolated the bands from 1829 irreducible k-points. The sums over the Fermi surface are at 300 K, without spin–orbit coupling. The plasma frequency is Drude's, unscreened. All electrons are taken to have one mean free path λ, which isn't calculated. Correlations that make electrons heavier are left out."], "structure": {"cell": {"a": 15.645, "b": 4.239, "c": 9.457, "beta": 125.55}, "sites": [["Y", "2a", 0, 0, 0], ["Y", "4i", 0.307, 0, 0.3036], ["Pt", "4i", 0.1171, 0, 0.8401], ["Pt", "4i", 0.3393, 0, 0.7189], ["Al", "2c", 0, 0, 0.5], ["Al", "4i", 0.1543, 0, 0.4215], ["Al", "4i", 0.318, 0, 0.9737], ["Al", "4i", 0.496, 0, 0.7068]], "relaxed_in": "r²SCAN", "starting_structure": "a calculated one from the Alexandria database"}, "values": {"plasma_frequency_eV": 3.65, "rms_fermi_velocity_1e5_m_per_s": 4.68, "resistivity_times_mean_free_path_1e-16_ohm_m2": 18.4, "lowest_plasma_frequency_eV": 2.34, "highest_plasma_frequency_eV": 4.92, "resistivity_times_mean_free_path_along_best_axis_1e-16_ohm_m2": 10.5, "resistivity_times_mean_free_path_along_worst_axis_1e-16_ohm_m2": 42.6}, "ground_state": {"method": "r²SCAN", "program": "dft", "energy_above_hull_meV_per_atom": 23, "magnetic_order": "none"}, "notes_on_the_results": {"notes": ["The plasma frequency is 4.92 eV along b, 3.20 at 4° from the normal to the bc plane and 2.34 at 4° from c, with a root mean square of 3.65. On their own k-mesh, these sums have 0.42 states per eV and atom at the Fermi level.", "The resistivity times λ is 10.5 × 10⁻¹⁶ Ω m² along b, 22.7 at 4° from the normal to the bc plane and 42.6 at 4° from c, with a harmonic mean of 18.4."]}, "run_times": {"this_property": ["r²SCAN single point with band energies, 8 runs (14 atoms, 189 k-points): from 11 s (bands at 85 k-points) to 30 s (bands at 914 k-points) on 16 vCPUs (AMD EPYC), summing to 3.0 min.", "BoltzTraP2, band interpolation and Boltzmann transport, 4 runs (14 atoms): from 3 s (8 bands, 85 irreducible k-points) to 19 s (9 bands, 1,829 irreducible k-points) on 4 vCPUs (AMD EPYC), summing to 31 s.", "Together these used 51 vCPU-minutes."]}}